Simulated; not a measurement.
{"formula": "MgMo2O2(PO4)2", "space_group": "P-1", "property": "effective masses", "method": {"name": "r²SCAN+U without spin–orbit coupling or phonons, as the bare bands' conductivity masses, averaged over each edge's carriers at 300 K", "program": "The DFT code and BoltzTraP2 26.3.1", "known_error": "We have no test on magnets, whose masses depend strongly on the functional and the U."}, "notes": ["A carrier's mass is the harmonic mean over directions.", "The distance to the next band is the least at one k-point, among the states within 0.1 eV of the edge.", "The moments are held in their order, which a real crystal may have lost at 300 K. Another order, even of nearly the same energy, can halve or double a heavy mass.", "Values are capped at 50 mₑ. A heavier mass is only rough, and the interpolation's noise can make it far too light.", "These masses can depend strongly on the U, and with the same U two codes differed by a quarter in one of our tests. Real carriers in such a crystal may hop as small polarons, which are left out.", "The remaining notes are on the crystal's structure and ground state.", "The gap in r²SCAN+U may be too narrow, but a U on Mo or W can also open a gap in a crystal that is really a metal.", "r²SCAN+U can choose the wrong magnetic order, or give one to a crystal that really has none."], "caution": "The crystal's structure or ground state is in some doubt; see the notes after the results.", "structure": {"cell": {"a": 5.152, "b": 5.559, "c": 7.349, "alpha": 113.13, "beta": 110.57, "gamma": 88.77}, "sites": [["Mg", "1a", 0, 0, 0], ["Mo", "1b", 0, 0, 0.5], ["Mo", "1c", 0, 0.5, 0], ["P", "2i", 0.3665, 0.6088, 0.736], ["O", "2i", 0.052, 0.8734, 0.2431], ["O", "2i", 0.2372, 0.7087, 0.9104], ["O", "2i", 0.3089, 0.3078, 0.6261], ["O", "2i", 0.2585, 0.7485, 0.5882], ["O", "2i", 0.3128, 0.3165, 0.1563]], "relaxed_in": "r²SCAN+U (U = 2.7 eV on Mo)", "starting_structure": "a calculated one from the Materials Project"}, "values": {"electron_mass_mₑ": 1.7, "electron_masses_by_direction_mₑ": {"along [011]": 0.56, "at 13° from [1−11]": 49, "at 16° from the normal to the bc plane": "over 50"}, "electron_density_of_states_mass_mₑ": 6.3, "effective_density_of_conduction_states_at_300_K_per_cm3": 4e+20, "distance_to_the_next_conduction_band_of_its_spin_eV": 0.56, "hole_mass_mₑ": 1.4, "hole_masses_by_direction_mₑ": {"along [011]": 0.46, "at 22° from [1−11]": 37, "at 4° from [110]": "over 50"}, "hole_density_of_states_mass_mₑ": 5.9, "effective_density_of_valence_states_at_300_K_per_cm3": 3.6e+20, "distance_to_the_next_valence_band_of_its_spin_eV": 0.19}, "ground_state": {"method": "r²SCAN+U", "program": "dft", "energy_above_hull_meV_per_atom": 36, "magnetic_order": "antiferromagnetic"}, "notes_on_the_results": {"notes": ["Electrons: 0.56 mₑ along [011], 49.4 at 13° from [1−11] and 170 at 16° from the normal to the bc plane, with a harmonic mean of 1.67. Their density-of-states mass, with all bands and valleys, is 6.34 mₑ. At the edge's own wavevector, the next band of its spin lies 0.73 eV higher. Among the states within 0.1 eV of the edge, that vertical distance falls to about 0.56 eV.", "Holes: 0.46 mₑ along [011], 37.4 at 22° from [1−11] and 3300 at 4° from [110], with a harmonic mean of 1.36. Their density-of-states mass, with all bands and valleys, is 5.86 mₑ. At the edge's own wavevector, the next band of its spin lies 0.28 eV lower. Among the states within 0.1 eV of the edge, that vertical distance falls to about 0.19 eV.", "The magnetic cell is twice as large as the crystal's primitive cell. That folds the bands, so the next band can be the same one, brought from another wavevector.", "The remaining notes are on the crystal's structure and ground state.", "The crystal's relaxation moved far from the starting structure."]}, "run_times": {"this_property": ["r²SCAN+U single point with band energies, 5 runs (30 atoms, 120 k-points, spin-polarised): from 46 s (bands at 92 k-points) to 1.8 min (bands at 320 k-points) on 16 vCPUs (AMD EPYC), summing to 7.4 min.", "BoltzTraP2, band interpolation and Boltzmann transport (30 atoms, 10 bands, 623 irreducible k-points): 11 s on 4 vCPUs (AMD EPYC).", "Together these used 2.0 vCPU-hours."]}}